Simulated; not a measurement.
{"formula": "Ca2OTe", "space_group": "P4/nmm", "property": "electric field gradients and quadrupole couplings", "method": {"name": "r²SCAN", "program": "dft", "known_error": "In our tests on 74 crystals, 83 quadrupole couplings of various elements lay typically 10% from the measured ones, and within 25% four times in five, though small ones can be far off."}, "notes": ["The gradients are for atoms at rest. Vzz is the tensor's principal value of largest size. A coupling is the size of eQVzz/h, for the isotope's tabulated quadrupole moment Q (Stone, IAEA, INDC(NDS)-0833, 2021). A site's number counts its element's sites in the structure's order.", "Spin–orbit coupling is left out, which can move the gradients at and beside Te. In our tests it moved some heavy elements' by next to nothing, and Bi's in Bi₂Se₃ by over half.", "The remaining notes are on the crystal's structure and ground state.", "The gap in r²SCAN is typically 20 to 30% too narrow, by our tests.", "With spin–orbit coupling a gap in r²SCAN is usually too narrow, so it needn't be nearer the real one than the gap without."], "values": {"sites": {"Ca1": {"Vzz_1e21_V_per_m2": 5.41, "asymmetry": 0.0, "isotope": "43Ca", "quadrupole_coupling_size_MHz": 5.34, "highest_NQR_line_MHz": 1.14}, "Ca2": {"Vzz_1e21_V_per_m2": -4.02, "asymmetry": 0.0, "isotope": "43Ca", "quadrupole_coupling_size_MHz": 3.97, "highest_NQR_line_MHz": 0.85}, "O": {"Vzz_1e21_V_per_m2": -1.45, "asymmetry": 0.0, "Vzz_axis": "along c (towards a neighbouring Ca)", "isotope": "17O", "quadrupole_coupling_size_MHz": 0.901, "highest_NQR_line_MHz": 0.27}, "Te": {"Vzz_1e21_V_per_m2": -2.31, "asymmetry": 0.0}}}, "structure": {"origin_choice": 2, "cell": {"a": 4.505, "c": 9.035}, "sites": [["Ca", "2a", 0.75, 0.25, 0], ["Ca", "2c", 0.25, 0.25, 0.3246], ["O", "2c", 0.25, 0.25, 0.0776], ["Te", "2c", 0.25, 0.25, 0.6859]], "relaxed_in": "r²SCAN", "starting_structure": "a guess, made by putting other elements into another crystal's structure, and relaxing or resizing it with learned potentials"}, "ground_state": {"method": "r²SCAN", "program": "dft", "energy_above_hull_meV_per_atom": 26, "magnetic_order": "none"}, "notes_on_the_results": {"notes": ["By Löwdin's projections, O's p orbital along the axis of Vzz holds 1.71 electrons, and the two across it 1.68 each on average. These counts move charge from anions to cations, so they compare only between sites with like neighbours, and to about 0.03 electron. In our tests an imbalance of under 0.2 electron followed the gradient poorly."]}, "run_times": {"this_property": ["r²SCAN single point with electric field gradients (8 atoms, 192 k-points): 6 s on 4 vCPUs (AMD EPYC).", "r²SCAN single point (8 atoms, 192 k-points): 8 s on 4 vCPUs (AMD EPYC).", "Together these used 56 vCPU-seconds."]}}